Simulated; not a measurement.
{"formula": "CuInTiS3", "space_group": "P2_1/m", "property": "band gap", "method": {"name": "HSE06, without phonons or spin–orbit coupling, but for the values that name the coupling", "program": "dft", "known_error": "In our tests on nine compounds of Cu with an early transition metal, HSE06 was usually too wide, by 0.3 eV on average, and in two such oxides of Ag it was within 0.25."}, "notes": ["The change that spin–orbit coupling makes to the gap is from HSE06 made self-consistent with it.", "Coordinates of k are in the reciprocal axes of the conventional cell."], "structure": {"cell": {"a": 8.117, "b": 3.584, "c": 8.961, "beta": 111.57}, "sites": [["Cu", "2e", 0.0785, 0.25, 0.1064], ["In", "2e", 0.2408, 0.25, 0.7472], ["Ti", "2e", 0.6917, 0.25, 0.6632], ["S", "2e", 0.1154, 0.25, 0.3687], ["S", "2e", 0.5312, 0.25, 0.3618], ["S", "2e", 0.7705, 0.25, 0.9441]], "relaxed_in": "r²SCAN", "starting_structure": "a calculated one from the Alexandria database"}, "values": {"band_gap_eV": 0.54, "gap_type": "indirect", "valence_top_at": "zone-boundary point k = (0.5, 0, −0.5)", "conduction_bottom_at": "zone-boundary point k = (0.5, 0, 0)", "least_direct_gap_eV": 0.65, "least_direct_gap_at": "zone-boundary point k = (0.5, 0, −0.5)", "band_gap_with_spin_orbit_eV": 0.53, "least_direct_gap_with_spin_orbit_eV": 0.65}, "ground_state": {"method": "r²SCAN", "program": "dft", "energy_above_hull_meV_per_atom": 89, "band_gap_eV": 0.15, "magnetic_order": "none"}, "run_times": {"this_property": ["HSE06 single point with band energies, 4 runs (12 atoms): from 20 s (30 k-points, bands at 5 k-points) to 38 s (72 k-points, bands at 4 k-points) on 16 vCPUs (AMD EPYC), summing to 1.8 min.", "HSE06 single point, 2 runs (12 atoms): 39 s (30 k-points) and 91 s (72 k-points) on 16 vCPUs (AMD EPYC).", "r²SCAN+SOC single point with band energies (12 atoms, 48 k-points, with a search for the band edges over many further k-points): 14 s on 16 vCPUs (AMD EPYC).", "HSE06+SOC single point with band energies, 2 runs (12 atoms, 30 k-points): 3.1 min (bands at 5 k-points) and 3.4 min (bands at 2 k-points) on 16 vCPUs (AMD EPYC).", "Together these used 2.8 vCPU-hours."]}}